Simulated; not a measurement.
{"formula": "Sr2BiMgO6", "space_group": "P2_1/c", "property": "magnetic ground state among collinear orders", "method": {"name": "r²SCAN", "program": "dft", "known_error": "On oxides and halides that come out as metals without a U in our tests, it told rightly whether a magnet has a net moment or is an antiferromagnet in 25 of 44, and gave moments to 32 of 38 that have no magnetic order. Its competing phases and elements may have used any of our builds. Put on one zero, their energies agreed within 0.13 meV per atom in nine of ten, but about one magnetic run in fifty ended in another state."}, "notes": ["The moments are spins alone, and a site's is that within a sphere whose radius is about 0.4 of its atom's shortest bond.", "A label such as O1 counts that element's sites, in the structure's order.", "The values with spin–orbit coupling rest on a further run, with no atom moved and the spins started along c. All the others leave it out.", "r²SCAN can give a metal moments that are too large, or that the real one lacks, and can choose the wrong order."], "caution": "Some of these results are doubtful; see the notes after them.", "structure": {"cell": {"a": 5.796, "b": 5.759, "c": 9.958, "beta": 125.2}, "sites": [["Sr", "4e", 0.2577, 0.0274, 0.7516], ["Bi", "2a", 0, 0, 0], ["Mg", "2d", 0.5, 0, 0.5], ["O", "4e", 0.1811, 0.0142, 0.2511], ["O", "4e", 0.2578, 0.7201, 0.0372], ["O", "4e", 0.3157, 0.2217, 0.036]], "relaxed_in": "r²SCAN", "starting_structure": "a calculated one from the Alexandria database"}, "values": {"magnetic_order": "ferromagnetic", "kind_of_order_is_decided_in_this_method": false, "net_moment_μB_per_formula_unit": 1.0, "magnetisation_T": 0.086, "site_moments_μB": {"O1": 0.16, "O2": 0.17, "O3": 0.16}, "spin_polarisation_at_fermi_level_percent": -100, "whole_band_gap_of_the_insulating_spin_eV": 2.65, "with_spin_orbit": {"sizes_of_spin_moments_μB": {"O": 0.16}, "net_spin_moment_μB_per_formula_unit": 1.0}, "without_it_on_the_same_k_points": {"sizes_of_spin_moments_μB": {"O": 0.16}, "net_spin_moment_μB_per_formula_unit": 1.0}, "list_of_orders": [{"order": "parallel spins", "energy_meV_per_magnetic_atom": 0}, {"order": "spins opposed in none of the O1–O3 pairs at 2.90 Å, all of the O1–O2 pairs at 2.92 Å, all of the O2–O2 pairs at 4.52 Å and all of the O3–O3 pairs at 4.53 Å (0.2 μB on only 1/3 of the O)", "energy_meV_per_magnetic_atom": 3.9}, {"order": "spins opposed in all of the O1–O3 pairs at 2.90 Å, none of the O1–O2 pairs at 2.92 Å, none of the O2–O2 pairs at 4.52 Å and none of the O3–O3 pairs at 4.53 Å (0.2 μB on only 1/3 of the O)", "energy_meV_per_magnetic_atom": 4.8}]}, "ground_state": {"method": "r²SCAN", "program": "dft", "energy_above_hull_meV_per_atom": 87}, "notes_on_the_results": {"notes": ["By their coarse meshes of k-points, the list's energies can be several meV off.", "The polarisation is averaged over about 0.1 eV, and is negative since it favours the minority spin.", "The magnetic order is undecided, since the lowest states are too close to rank with confidence. One of them has opposed spins and no net moment, and the values are for another.", "This is the lowest state found from 33 collinear starts. The list's distances and energies, per O, are from rougher runs with fewer k-points, on the structure relaxed from parallel spins. With the two compared states relaxed and with the full k-points, the best other state lies 3.4 meV per O higher. The list leaves out further states, from +5.8 up.", "It is a half-metal, with its gap in the majority spin. The crystal's carriers and moments are those of holes in its anions' p bands. A functional without exact exchange spreads such holes too far, and so can a hybrid on the same symmetric structure. A real crystal would probably trap them, on single anions or in bonds between two, and not be a magnetic metal."]}}